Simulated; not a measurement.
{"formula": "Al2CrS4", "space_group": "Fd-3m", "property": "electric field gradients and quadrupole couplings", "method": {"name": "r²SCAN", "program": "dft", "known_error": "In our tests on 74 crystals, none a known magnet or with a U, 83 quadrupole couplings lay typically 10% from the measured ones, but small ones can be far off, and in four salts with nearly degenerate d orbitals Fe's Mössbauer splittings were mostly 1.6 to 3 times too large."}, "notes": ["The gradients are for atoms at rest. Vzz is the tensor's principal value of largest size. A coupling is the size of eQVzz/h, for the isotope's tabulated quadrupole moment Q (Stone, IAEA, INDC(NDS)-0833, 2021).", "The gradients are those of the magnetic state, whose order, uneven filling of the orbitals or slight distortion can give a site a gradient or an asymmetry that the structure's symmetry forbids. Where it makes a site's atoms differ, the largest is given. An NQR line leaves out the hyperfine field of that order, which would split it.", "The remaining notes are on the crystal's structure and ground state.", "Without a U, r²SCAN can turn an insulating sulfide or selenide with moments into a metal, as r²SCAN did GaV₄S₈ in our tests, though most such metals had no gap in HSE06 either.", "r²SCAN can give a metal moments that are too large, or that the real one lacks, and can choose the wrong order."], "caution": "Some of these results are doubtful; see the notes after them.", "structure": {"origin_choice": 2, "cell": {"a": 10.086}, "sites": [["Al", "16c", 0, 0, 0], ["Cr", "8b", 0.375, 0.375, 0.375], ["S", "32e", 0.2398, 0.2398, 0.2398]], "relaxed_in": "r²SCAN", "starting_structure": "a guess, made by putting other elements into another crystal's structure, and relaxing or resizing it with learned potentials"}, "values": {"sites": {"Al": {"Vzz_1e21_V_per_m2": -0.3, "asymmetry": 0.0, "Vzz_axis": "along ⟨111⟩", "isotope": "27Al", "quadrupole_coupling_size_MHz": 1.05, "highest_NQR_line_MHz": 0.316}, "Cr": {"Vzz_1e21_V_per_m2": 0.0}, "S": {"Vzz_1e21_V_per_m2": 0.23, "asymmetry": 0.0, "isotope": "33S", "quadrupole_coupling_size_MHz": 0.385, "highest_NQR_line_MHz": 0.192}}}, "ground_state": {"method": "r²SCAN", "program": "dft", "energy_above_hull_meV_per_atom": 76, "magnetic_order": "ferromagnetic"}, "notes_on_the_results": {"notes": ["Among the atoms of Al, Vzz lies along 4 different directions.", "By Löwdin's projections, Al's p orbital along the axis of Vzz holds 0.56 electrons, and the two across it 0.57 each on average. These counts move charge from anions to cations, so they compare only between sites with like neighbours, and to about 0.03 electron. In our tests an imbalance of under 0.2 electron followed the gradient poorly.", "At S, a coarser mesh of k-points may change the gradient by up to a quarter, or by 0.04 × 10²¹ V/m² where it is small.", "The remaining notes are on the crystal's structure and ground state.", "Another structure of this formula, one from the Materials Project in space group Imma, lies 43 meV per atom below the crystal.", "The Cr ions lie on a symmetry axis and, by a rough count from the net moment, may have their d level partly filled. Uniform strains that split it led to no clearly lower state, but no run started from a Jahn–Teller distortion that alternates from ion to ion. So r²SCAN could have missed a gap that needs such a distortion, or an order of the orbitals or charges."]}, "run_times": {"this_property": ["r²SCAN single point with electric field gradients (14 atoms, 9×9×9 k-mesh, spin-polarised): 12 s on 16 vCPUs (Intel Xeon).", "r²SCAN single point with electric field gradients (14 atoms, 7×7×7 k-mesh, spin-polarised): 38 s on 4 vCPUs (Intel Xeon).", "r²SCAN single point (14 atoms, 8×8×8 k-mesh, spin-polarised): 16 s on 16 vCPUs (Intel Xeon).", "Together these used 10 vCPU-minutes."]}}